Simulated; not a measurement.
{"material": "amorphous Sb₂₂As₁₉Se₅₉", "nominal_atomic_percent": {"As": 19.0, "Sb": 22.0, "Se": 59.0}, "how_its_cells_were_made": "A learned potential (a NEP) cooled 6 melts of about 100 atoms (starting temperature 1200 K) at 0.7 K/ps, under 0.3 GPa, and another, PET-MAD, annealed them. VASP, in r²SCAN+rVV10 without spin, then relaxed each glass's atoms and volume at 0 K. The melts were cooled under a load, which was chosen to bring six trial glasses near their measured densities. So fast a quench leaves more disorder than a real glass has, and the composition may really crystallise or unmix.", "cell": "Number 5 of 6. One cell's values scatter about the glass's.", "atoms_in_the_cell": {"As": 19, "Sb": 21, "Se": 58}, "structure": {"method": "A learned potential's quench, last relaxed in r²SCAN+rVV10 by our DFT code.", "cubic_cell_side_angstrom": 14.327, "positions_angstrom": {"As": [[5.84, 0.96, 4.31], [13.96, 6.99, 1.39], [14.1, 5.21, 5.9], [14.02, 0.29, 0.89], [4.16, 2.79, 1.07], [0.75, 5.08, 8.2], [0.28, 12.97, 6.36], [2.13, 8.06, 9.89], [13.27, 10.0, 3.3], [2.7, 9.49, 1.33], [5.26, 0.44, 7.8], [3.91, 10.6, 13.79], [11.9, 7.23, 8.3], [2.5, 10.08, 11.72], [3.61, 4.47, 4.03], [8.1, 2.42, 0.46], [1.44, 2.77, 13.66], [10.95, 2.02, 2.53], [9.15, 10.08, 11.64]], "Sb": [[7.65, 6.46, 11.55], [0.48, 0.68, 10.94], [3.52, 3.26, 9.99], [7.19, 2.34, 11.11], [6.03, 11.85, 1.96], [13.26, 11.63, 12.96], [10.72, 13.79, 6.39], [9.04, 6.59, 5.05], [7.79, 13.09, 13.49], [14.29, 3.04, 2.88], [5.76, 7.49, 0.93], [6.97, 11.85, 5.85], [13.35, 7.47, 11.82], [10.53, 10.37, 7.9], [10.52, 14.15, 10.42], [5.79, 9.35, 9.68], [10.47, 5.65, 1.32], [2.03, 10.0, 5.65], [5.04, 6.35, 7.02], [10.01, 3.09, 8.38], [9.55, 9.75, 2.87]], "Se": [[5.61, 8.9, 7.1], [8.66, 1.18, 2.41], [11.66, 2.18, 10.2], [5.41, 4.39, 2.36], [4.27, 12.77, 0.22], [12.79, 9.07, 1.05], [0.2, 10.73, 7.34], [9.86, 11.35, 13.55], [3.99, 6.76, 4.63], [11.43, 9.04, 4.57], [12.49, 5.89, 2.95], [7.25, 5.14, 6.27], [1.57, 7.29, 7.66], [12.08, 13.18, 8.52], [6.06, 9.57, 13.52], [8.88, 4.78, 3.13], [0.64, 8.43, 4.0], [8.39, 1.09, 9.06], [4.77, 13.2, 3.77], [3.2, 7.32, 0.46], [2.61, 3.73, 7.58], [12.73, 13.12, 4.89], [11.79, 5.31, 6.81], [9.02, 4.23, 11.48], [12.68, 14.11, 12.37], [2.15, 0.57, 12.91], [7.04, 12.83, 11.19], [10.95, 2.05, 6.21], [4.06, 1.41, 5.89], [3.55, 4.0, 13.38], [1.2, 0.75, 2.75], [5.9, 1.3, 0.3], [7.56, 0.1, 5.77], [8.99, 12.07, 3.73], [0.1, 12.26, 0.89], [3.66, 0.69, 9.65], [4.34, 7.28, 10.41], [8.27, 11.58, 8.21], [1.61, 12.25, 4.46], [0.13, 3.17, 11.68], [0.07, 2.9, 5.46], [7.59, 8.54, 4.11], [4.81, 12.45, 7.47], [11.83, 5.96, 10.36], [9.35, 7.97, 12.87], [0.96, 11.83, 11.24], [9.58, 7.85, 8.11], [11.26, 10.29, 10.44], [4.43, 9.88, 2.95], [11.76, 14.24, 1.72], [13.17, 5.74, 13.74], [1.8, 4.86, 2.47], [11.07, 3.26, 0.45], [6.58, 5.55, 13.71], [3.87, 11.1, 10.02], [5.95, 3.9, 9.34], [9.19, 0.99, 13.12], [1.31, 6.35, 11.3]]}}, "density": {"method": "The volume that VASP's r²SCAN+rVV10 gave after the learned potential's quench.", "known_error": "It was about 4% under the measured density in 32 chalcogenide glasses and films.", "g_per_cm3": 4.83}, "thermal_conductivity": {"method": "Calculated by the harmonic theory of Allen and Feldman, in r²SCAN+rVV10 without spin, by our plane-wave PAW DFT code. That relaxed the cell's atoms again at its volume, to 0.003 eV/Å, and found its force constants by perturbation theory, at 300 eV and Γ. They were interpolated to 4×4×4 wavevectors, with the long-ranged forces of the Born charges. A mode's diffusivity sums its couplings to the others by the heat flux, and we gave that sum's delta function a Gaussian's standard deviation of 0.35 meV, which is four spacings of the lower half of the modes. The modes have Bose–Einstein statistics, and the structure is frozen at every temperature. Anharmonicity, the long free paths of sound waves, any electrons' heat and a film's interfaces are left out.", "known_error": "It usually reads low, and it failed its check on changes. For about 35 chalcogenide glasses and films at room temperature, it gave a median of about 0.75 of the measured value, and 0.6 to 1.15 for eight in ten. Most bulk selenides read about 0.7, as did Ge₂Sb₂Te₅, the best-measured film, while one laboratory's films and two Te-rich glasses mostly read high. It followed the changes among bulk Ge–Ga–Se glasses, but among like tellurides it did worse than assuming none. Other temperatures are unchecked, and many such glasses soften or crystallise below 600 K.", "at_300_k_w_per_m_k": 0.163, "along_x_y_and_z_at_300_k_w_per_m_k": [0.163, 0.164, 0.161], "by_temperature_w_per_m_k": {"100 K": 0.147, "150 K": 0.156, "200 K": 0.16, "250 K": 0.162, "300 K": 0.163, "400 K": 0.164, "500 K": 0.164, "600 K": 0.165}}, "dielectric_response": {"method": "Perturbation theory in r²SCAN+rVV10 by our DFT code, on one shifted k-point, with the ions' part from the harmonic modes at Γ. One soft mode can dominate that part in a cell.", "known_error": "These weren't checked against measurements, and defect levels in a quenched cell's gap can inflate them. In 99 chalcogenide cells the electronic constant was a median 6% above that of a method in VASP, and the static one 9%.", "electronic_dielectric_constant": 9.38, "static_dielectric_constant": 16.6, "mean_born_charges_e": {"As": 1.72, "Sb": 2.82, "Se": -1.59}}, "run_times": ["r²SCAN+rVV10 relaxation, perturbation theory with a field and Allen–Feldman sums in our DFT code (98 atoms): 1,275 s on 16 vCPUs (AMD EPYC)."]}